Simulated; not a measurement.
{"formula": "TbScGe", "space_group": "I4/mmm", "property": "orbital make-up of the electronic states", "method": {"name": "r²SCAN, with Löwdin's projections of the states", "program": "our DFT code", "known_error": "In our tests on 61 crystals, our DFT code and VASP agreed within 0.05 eV on a centre and 1 point on a share nine times in ten, but another choice of orbitals often changes a share by 10 to 60% of itself, and typically moves a centre by 0.1 eV, or by 0.3 for an early metal's d and 0.7 for a metal's p."}, "notes": ["Our DFT code projects the states on free atoms' orbitals, made orthogonal by Löwdin's method, and our own script averages over energy, so counts and shares are approximate.", "A shell's centre is the mean energy of the middle 80% of its filled states, over all its element's atoms, and its marks are the means around their 10% and 90% points. Its count includes its share of the bonds, so a formally empty shell has one too.", "Energies are from the Fermi level, and states are counted down to −17 eV. A shell may have gaps between its marks, so its centre is a mean and needn't be a level. Weight in a distant band can pull a mark far out, and the centre too.", "Densities of states are of both spins, and are converged to about 5%, except beside narrow peaks and in dips. Those at the Fermi level are averaged over about 0.1 eV, so beside a steep edge they take in its tail.", "The rest of the states lies in shells that aren't named, such as most elements' outer s, or in no orbital, as between the atoms. Most metals' empty p shells aren't projected on, so their neighbours' counts and shares take in part of that weight.", "The d shells of Tb and Sc are wide enough to take in part of the neighbours' states, so their weight in the filled states and at the Fermi level can be too high.", "The remaining notes are on the crystal's structure and ground state.", "Tb is calculated as trivalent, with its 4f electrons held in the core, so their moment and levels are left out. Its PAW file is pslibrary's, regenerated with an added f projector that was set by agreement with VASP.", "r²SCAN can give a metal moments that are too large, or that the real one lacks, and can choose the wrong order."], "values": {"filled_shells": {"Tb 5d": {"electrons_per_atom": 2.1, "centre_eV": -1.77, "lower_mark_eV": -6.0, "upper_mark_eV": -0.3}, "Sc 3d": {"electrons_per_atom": 1.8, "centre_eV": -1.53, "lower_mark_eV": -4.6, "upper_mark_eV": -0.2}, "Ge 4s": {"electrons_per_atom": 1.4, "centre_eV": -8.47, "lower_mark_eV": -9.0, "upper_mark_eV": -7.0}, "Ge 4p": {"electrons_per_atom": 3.3, "centre_eV": -2.23, "lower_mark_eV": -3.7, "upper_mark_eV": -1.1}}, "states_at_the_fermi_level_per_eV_per_atom": 0.54, "mean_states_per_eV_per_atom_in_ranges_from_the_fermi_level": {"−1.5 to 0 eV": 0.63, "−0.3 to 0 eV": 0.58, "0 to 0.3 eV": 0.59, "0 to 1.5 eV": 0.81}, "shares_at_the_fermi_level_percent": {"Sc 3d": 52, "Tb 5d": 31, "Ge 4p": 8, "the rest": 9}, "states_at_the_fermi_level_per_eV_per_atom_of_its_element": {"Tb 5d": 0.49, "Sc 3d": 0.84, "Ge 4s": 0.006, "Ge 4p": 0.13}}, "structure": {"cell": {"a": 4.238, "c": 15.565}, "sites": [["Tb", "4e", 0, 0, 0.1776], ["Sc", "4c", 0, 0.5, 0], ["Ge", "4e", 0, 0, 0.373]], "relaxed_in": "r²SCAN", "starting_structure": "a calculated one from the Materials Project"}, "ground_state": {"method": "r²SCAN", "program": "our DFT code", "energy_above_hull_meV_per_atom": 0, "magnetic_order_without_4f_moments": "ferromagnetic"}, "notes_on_the_results": {"notes": ["Within 1.5 eV of the Fermi level the density of states, per eV and atom and averaged over about 0.1 eV, is highest (1.42) at +0.50 eV. It stays above half of that from +0.28 to +1.03 eV. Within 1.5 eV of the Fermi level it is lowest (0.38) at −0.65 eV."]}, "run_times": {"this_property": ["Our DFT code, r²SCAN single point with density of states (6 atoms, 9×9×9 k-mesh, 16×16×16 k-mesh for the density of states, spin-polarised): 33 s on 16 vCPUs (AMD EPYC)."]}}